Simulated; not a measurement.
{"formula": "CsH2PO2", "space_group": "Pnma", "property": "Seebeck coefficient against doping and temperature", "of": {"carriers": "holes"}, "method": {"name": "Boltzmann equation at a constant relaxation time, on r²SCAN's bands with spin–orbit coupling", "program": "The DFT code and BoltzTraP2 26.3.1", "known_error": "In our only tests with gaps over 1 eV in r²SCAN, on three oxides and TiCoSb, whose gaps reach 2.2 eV, it fell short of all 14 measured coefficients, typically by a third. Our checks add no k-points between the lines that a note describes, so a value can occasionally be off by several times what they show, above all where many bands cross near an edge, as in a supercell."}, "notes": ["Each mass is that of one parabolic band with as many holes and the same conductivity or Seebeck coefficient.", "The values without an axis are for grains of all orientations side by side.", "While one sign of carrier conducts, the coefficient depends on how the relaxation time changes with energy, and not on its length. The second set of values has scattering in proportion to the density of states, which in doped crystals missed measurements by more, nearly always falling short, and sometimes had the wrong sign.", "Doping only moves the Fermi level in the static crystal's bands, which is crude at 10²¹ per cm³. Phonon drag and polarons are left out, and whether the crystal can be so doped or so heated isn't calculated.", "The remaining notes are on the crystal's structure and ground state.", "The gap in r²SCAN is typically 20 to 30% too narrow, by our tests."], "caution": "Some of these results are doubtful; see the notes after them.", "values": {"net_doping_per_cm3": [1e+18, 1e+19, 1e+20, 1e+21], "seebeck_coefficient_microvolt_per_K": {"300 K": [765, 566, 368, 170], "600 K": [810, 612, 413, 213], "900 K": [833, 634, 436, 236]}, "seebeck_coefficient_with_scattering_by_density_of_states_microvolt_per_K": {"300 K": [746, 548, 350, 158], "600 K": [806, 607, 409, 211], "900 K": [835, 637, 438, 239]}, "seebeck_coefficient_by_axis_microvolt_per_K": {"a": {"300 K": [772, 574, 375, 177], "600 K": [812, 613, 415, 214], "900 K": [829, 630, 432, 230]}, "b": {"300 K": [750, 552, 353, 153], "600 K": [798, 599, 401, 201], "900 K": [830, 632, 434, 235]}, "c": {"300 K": [745, 546, 349, 156], "600 K": [824, 625, 427, 233], "900 K": [863, 665, 467, 270]}}, "conductivity_over_relaxation_time_1e18_per_ohm_m_s": {"300 K": [0.0041, 0.041, 0.41, 3.8], "600 K": [0.003, 0.03, 0.3, 2.8], "900 K": [0.0023, 0.023, 0.23, 2.2]}, "conductivity_over_relaxation_time_by_axis_1e18_per_ohm_m_s": {"a": {"300 K": [0.0084, 0.084, 0.84, 8.0], "600 K": [0.0064, 0.064, 0.63, 6.0], "900 K": [0.0049, 0.049, 0.49, 4.6]}, "b": {"300 K": [0.0027, 0.027, 0.27, 2.4], "600 K": [0.0018, 0.018, 0.17, 1.6], "900 K": [0.0013, 0.013, 0.13, 1.2]}, "c": {"300 K": [0.0012, 0.012, 0.12, 1.0], "600 K": [0.00083, 0.0083, 0.083, 0.78], "900 K": [0.00072, 0.0072, 0.072, 0.7]}}, "fermi_level_below_the_valence_band_top_eV": {"300 K": [-0.18, -0.12, -0.06, 0.01], "600 K": [-0.4, -0.28, -0.16, -0.03], "900 K": [-0.64, -0.46, -0.28, -0.09]}, "conductivity_mass_in_electron_masses": {"300 K": [6.9, 6.9, 6.9, 7.4], "600 K": [9.4, 9.4, 9.5, 10], "900 K": [12, 12, 12, 13]}, "seebeck_mass_in_electron_masses": {"300 K": [8.2, 8.2, 8.1, 7.4], "600 K": [5.8, 5.8, 5.8, 5.4], "900 K": [4.6, 4.6, 4.6, 4.3]}, "highest_power_factor_over_relaxation_time_1e10_W_per_m_K2_s": {"300 K": 11, "600 K": 13, "900 K": 12}, "doping_at_that_power_factor_per_cm3": {"300 K": 9e+20, "600 K": 1e+21, "900 K": 1e+21}, "seebeck_coefficient_at_that_power_factor_microvolt_per_K": {"300 K": 183, "600 K": 213, "900 K": 236}, "gap_of_these_bands_eV": 5.77}, "structure": {"cell": {"a": 8.386, "b": 6.719, "c": 7.878}, "sites": [["Cs", "4c", 0.1317, 0.25, 0.1393], ["H", "4c", 0.2456, 0.25, 0.551], ["H", "4c", 0.4833, 0.25, 0.9424], ["P", "4c", 0.1167, 0.25, 0.6693], ["O", "8d", 0.1194, 0.057, 0.766]], "relaxed_in": "r²SCAN", "starting_structure": "a measured one from the Crystallography Open Database"}, "ground_state": {"method": "r²SCAN", "program": "dft", "energy_above_hull_meV_per_atom": 41, "magnetic_order": "none"}, "notes_on_the_results": {"notes": ["The holes are so heavy that they may hop rather than move in bands, which the calculation assumes.", "The bands have a gap of 5.77 eV, against a gap of 5.78 eV without spin–orbit coupling.", "Within 0.3 eV of their top, the valence bands have maxima at the zone-boundary point k = (0, 0.5, 0.5) (one valley, shared by 2 bands), at the zone-boundary point k = (0.5, 0, 0) (one valley, 0.12 eV lower), at Γ (one valley, 0.15 eV lower) and at the zone-boundary point k = (0.5, 0.5, 0.5) (one valley, 0.17 eV lower). Here k is in the reciprocal axes of the conventional cell. Valleys with a barrier of under 15 meV between them count as one. Where two bands cross, the interpolation can make the crossing look like a valley.", "The sums count the calculated bands' states within 1.2 eV of the band edges, with BoltzTraP2's limit on the Fermi function's argument (fd._FD_XMAX) set to 60. For the second set, our script finds the mean squared velocity at each energy in bins of 0.005 meV, on up to eight randomly shifted k-meshes.", "BoltzTraP2 interpolated the bands from 390 k-points that symmetry leaves distinct, and misses further points near the edges by about 1 meV. The crystal's lattice planes lie up to 8.4 Å apart, so each k-point near a band edge was put on a line of 12 across the zone, at right angles to those planes. As a check, the sums were repeated with lines of half as many, and with a Fourier series that is smoother from one line to the next, each time with other random shifts. That changes the given tables of Seebeck coefficients and conductivities by 3% or less, with a coefficient's size taken as at least 86 μV/K and at most 500.", "The highest power factor is sought among the dopings of 10¹⁷ to 10²¹ per cm³ that give the coefficient the carriers' own sign, and leave the Fermi level within 0.5 eV of the gap. At 600 and 900 K it is still rising at one of those limits."]}, "run_times": {"this_property": ["r²SCAN+SOC single point with band energies, 3 runs (24 atoms, 24 k-points): from 28 s (bands at 26 k-points) to 73 s (bands at 94 k-points) on 16 vCPUs (AMD EPYC), summing to 2.2 min.", "r²SCAN+SOC single point with band energies, 2 runs (24 atoms, 24 k-points): 1.7 min (bands at 143 k-points) and 3.7 min (bands at 142 k-points) on 16 vCPUs (Intel Xeon).", "BoltzTraP2, band interpolation and Boltzmann transport, 3 runs (24 atoms, 24 bands): from 32 s (390 irreducible k-points) to 42 s (259 irreducible k-points) on 4 vCPUs (AMD EPYC), summing to 1.8 min.", "BoltzTraP2, band interpolation and search for valleys (24 atoms, 24 bands, 111 irreducible k-points): 2 s on 4 vCPUs (AMD EPYC).", "Together these used 2.1 vCPU-hours."]}}